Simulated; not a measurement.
{"formula": "ZrCuAgZn", "space_group": "F-43m", "property": "relaxed structure and formation energy", "method": {"name": "r²SCAN", "program": "dft", "known_error": "On alloys and other crystals with few anions or none in our tests, it missed measured formation enthalpies by 0.05 eV per atom and volumes by 1.5% on average. Its competing phases and elements may have used any of our builds. Put on one zero, their energies agreed within 0.13 meV per atom in nine of ten, but about one magnetic run in fifty ended in another state."}, "notes": ["A learned potential took the relaxation's first steps, and DFT finished it. No distortion of lower symmetry was looked for, except any that an order of spins or orbitals brings, so the crystal may be unstable against one.", "The hull is built from a list of measured and predicted phases of these elements, in the same method. Most of those were relaxed by a learned potential and then loosely by DFT, which in a few left the potential's cell as it was.", "In our tests the cohesive energies of 22 transition metals missed by 0.4 eV per atom on average, and a compound carries its elements' errors in proportion.", "The states at the Fermi level are averaged over about 0.1 eV.", "The formation energy is relative to ω-Zr (lower in r²SCAN than its usual form), fcc Cu, fcc Ag and hcp Zn.", "Our list of phases has no other structure of this formula, so none was compared."], "structure": {"cell": {"a": 6.376}, "sites": [["Zr", "4a", 0, 0, 0], ["Cu", "4c", 0.25, 0.25, 0.25], ["Ag", "4d", 0.75, 0.75, 0.75], ["Zn", "4b", 0.5, 0.5, 0.5]], "relaxed_in": "r²SCAN", "before_relaxation": {"source": "a calculated one from the Open Quantum Materials Database", "space_group": "F-43m", "cell": {"a": 6.429}, "sites": [["Zr", "4a", 0, 0, 0], ["Cu", "4c", 0.25, 0.25, 0.25], ["Ag", "4d", 0.75, 0.75, 0.75], ["Zn", "4b", 0.5, 0.5, 0.5]]}}, "values": {"formation_energy_eV_per_atom": -0.123, "energy_above_hull_meV_per_atom": 95, "cohesive_energy_eV_per_atom": 3.6, "band_gap_eV": 0.0, "states_at_fermi_level_per_eV_per_atom": 0.33, "unenhanced_sommerfeld_coefficient_mJ_per_K2_per_mol_of_atoms": 0.78, "density_g_per_cm3": 8.41, "volume_Å3_per_atom": 16.2, "magnetic_order": "none", "dimensions_of_bonding": 3, "is_polar": false, "nearest_neighbours_Å": {"Cu–Zn": 2.76, "Zr–Ag": 2.76, "Zr–Cu": 2.76}, "neighbours": {"Zr": "4 Cu at 2.76 Å, 4 Ag at 2.76 Å and 6 Zn at 3.19 Å", "Cu": "4 Zn at 2.76 Å, 4 Zr at 2.76 Å and 6 Ag at 3.19 Å", "Ag": "4 Zr at 2.76 Å, 4 Zn at 2.76 Å and 6 Cu at 3.19 Å", "Zn": "4 Cu at 2.76 Å, 4 Ag at 2.76 Å and 6 Zr at 3.19 Å"}, "lowest_mixture_of_other_formulas": [{"formula": "Zr3Cu2Zn4", "space_group": "P-6", "share_of_atoms": 0.562, "formation_energy_eV_per_atom": -0.321, "structure_is_from": "our own calculations"}, {"formula": "ZrCu4Ag", "space_group": "F-43m", "share_of_atoms": 0.188, "formation_energy_eV_per_atom": -0.159, "structure_is_from": "the Materials Project"}, {"formula": "Ag", "share_of_atoms": 0.188}, {"formula": "ZrAg", "space_group": "P4/nmm", "share_of_atoms": 0.062, "formation_energy_eV_per_atom": -0.123, "structure_is_from": "the Materials Project"}], "energy_above_that_mixture_meV_per_atom": 95}, "notes_on_the_results": {"notes": ["No lower state came from starting with parallel or opposed spins."]}, "run_times": {"relaxation_and_ground_state": ["The learned potential PET-MAD, first guess at the structure, which DFT may not use (4 atoms): 14 s on 4 vCPUs (AMD EPYC).", "r²SCAN single point, 7 runs: from 5 s (4 atoms, 5×5×5 k-mesh, spin-polarised) to 17 s (8 atoms, 256 k-points, spin-polarised, light settings) on 4 vCPUs (Intel Xeon), summing to 73 s.", "r²SCAN relaxation, 2 runs (4 atoms): 8 s (8×8×8 k-mesh, 3 steps) and 31 s (15×15×15 k-mesh, 4 steps) on 4 vCPUs (Intel Xeon).", "r²SCAN single point with band energies (4 atoms, 9×9×9 k-mesh, bands at 132 k-points): 13 s on 4 vCPUs (Intel Xeon).", "Together these used 9.3 vCPU-minutes."]}}